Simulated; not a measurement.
{"formula": "InN", "space_group": "P6_3mc", "property": "point defect", "of": {"defect": "N vacancy"}, "method": {"name": "HSE06 supercell at one k-point, with the atoms relaxed from where r²SCAN left them after a search in PBEsol, and corrected for its size, with r²SCAN's changes of energy in a larger supercell of 140 atoms", "program": "VASP 6.6.1, with our DFT code for the band gap and the permittivities, and pydefect 0.10.1 for the correction", "known_error": "Seven anion vacancies' levels were 0.5 eV from measured ones on average; those tests had no larger supercell, no relaxation in the hybrid and no host whose gap r²SCAN closes."}, "notes": ["A shallow level's depth isn't the hybrid's own, since the model takes its mass and permittivity from the study in r²SCAN."], "caution": "Some of these results are doubtful; see the notes after them.", "structure": {"cell": {"a": 3.548, "c": 5.722}, "sites": [["In", "2b", "1/3", "2/3", 0], ["N", "2b", "1/3", "2/3", 0.3794]], "relaxed_in": "r²SCAN", "starting_structure": "a measured one from the Crystallography Open Database"}, "values": {"host_band_gap_eV": 0.67, "stable_charges": [1, 0], "further_charges_may_be_stable": true, "transition_levels": [{"charges": "+1/0", "above_valence_band_eV": 0.67, "below_conduction_band_eV": 0.0, "kind": "shallow donor"}]}, "ground_state": {"method": "r²SCAN", "program": "our DFT code", "energy_above_hull_meV_per_atom": 0, "magnetic_order": "none"}, "notes_on_the_results": {"notes": ["Charges from +3 to +1 were calculated, in a supercell of 72 atoms whose images lie 10.6 Å apart. There, at one mean-value k-point, away from Γ, VASP relaxed six defect structures with PBEsol, and then, with r²SCAN, the best at each charge that the defect held. A relaxation stops, often at its first step in the second functional, once it is predicted to gain under 4 meV more in the first or 8 meV in the second, and that gain is counted. One that runs out of steps may have up to 50 meV left. The size correction (after Kumagai and Oba) uses a static permittivity of 13.3 to 15.8 by axis, from our DFT code's perturbation theory with r²SCAN. That functional gives this crystal a direct gap of only 0.07 eV, so the permittivity is a rough one, from a coarse k-mesh that avoids the points of high symmetry.", "VASP then relaxed the perfect cell and one of the defect's structures in HSE06, on the same lattice. The perfect cell's atoms moved by up to 0.01 Å, which gained 0.00 eV, and the defect's structures were given the same moves beforehand. The valence-band top is the perfect cell's highest level, moved by r²SCAN's step from its k-point to the true top, and the gap of 0.7 eV is HSE06's by our DFT code.", "With r²SCAN, VASP also relaxed the states that are stable or nearly so in a larger supercell, of 140 atoms whose images lie 13.6 Å apart, and corrected them likewise. That changed their energies by +0.11 eV at +1. HSE06 wasn't run in that cell, and its energies at those charges are given the same changes.", "As the Fermi level rises through the gap, the defect's charge goes from +1 to 0. (+1/0) is shallow: no supercell had that charge, and a hydrogen-like model with a calculated band mass of 0.062 free-electron masses binds it by under 0.01 eV. No negative state was found to be stable in the gap.", "Counting from the valence-band top, the study from r²SCAN's energies, in the same gap, has (+1/0) shallow, under 0.01 eV from the conduction-band bottom by a hydrogen-like model.", "At a charge of +1, its 4 nearest In (at first 2.16 Å away) move by under 0.05 Å on average.", "The defect's own relaxation in HSE06 gained 0.01 eV at +1.", "No run was made at a charge of 0, so a deeper state there isn't ruled out. No run was made at a negative charge, since the search stops where PBEsol shows no level of the defect's own for more electrons, so such a state isn't ruled out.", "With so narrow a gap in r²SCAN the bands are far from parabolic, so the band mass is rough, and so is a shallow level's depth.", "The remaining notes are on the crystal's structure and ground state.", "In r²SCAN, a gap as narrow as this crystal's is often half the real one, or less."]}, "run_times": {"this_property": ["Our DFT code, r²SCAN single point, 2 runs (4 atoms): 3 s (196 k-points) and 9 s (4,332 k-points) on 4 vCPUs (AMD EPYC).", "Our DFT code, HSE06 single point with band energies, 2 runs (4 atoms, 320 k-points): 15 s (bands at 1 k-point) and 22 s (bands at 3 k-points) on 16 vCPUs (AMD EPYC).", "Our DFT code, r²SCAN single point with band energies (4 atoms, 320 k-points, bands at 4 k-points): 4 s on 4 vCPUs (AMD EPYC).", "Our DFT code, r²SCAN DFPT permittivity and Born charges with their ground state (4 atoms, 144 k-points): 38 s on 4 vCPUs (AMD EPYC).", "Our DFT code, r²SCAN DFPT Γ-point phonons with their ground state (4 atoms, 144 k-points): 2.7 min on 4 vCPUs (AMD EPYC).", "pydefect, finite-size charge corrections, 9 runs: 2 s each on 4 vCPUs, summing to 18 s.", "Its runs, timed or not, include those on the perfect crystal, and the semilocal search for the defect's structures."]}}